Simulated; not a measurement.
{"material": "amorphous Hf₀.₉Sc₀.₁O₁.₉₅ on 4H-SiC", "family": "amorphous insulators on GaN and silicon carbide", "design": {"channel": "4H-SiC", "host": "Hf", "guest": "Sc", "share": 0.1, "nitrogen": 0}, "what": "one periodic stack of amorphous Hf₀.₉Sc₀.₁O₁.₉₅ and 4H-SiC(0001), with two interfaces", "formula": "Hf32Sc4C120H24O82Si120", "method": "Quenched from the melt with the learned potential PET-MAD, and partly relaxed in r²SCAN with the channel's inner planes held. The barriers use this stack's line-up, HSE06 edges for the channel, and dielectric-dependent PBE0 edges for the vibrating glass. The channel is two mirrored halves, whose backs are capped with hydrogen and face each other across a gap.", "check_against_measurements": {"summary": "Barriers for holes were compared with 18 photoemission values from three groups, mostly of simple oxides on GaN. A change of insulator within one group's values was 0.63 eV off, against 1.03 eV for predicting no change, but among the metal oxides alone it was hardly better than predicting no change. Barriers for electrons failed the same check (1.6 eV off, no better than no change), and oxynitrides, the interface's own dipole and the other properties are unchecked.", "properties": {"barrier for holes": {"bar": "missed, with an error in a change of 0.63 eV, where 0.5 was allowed and predicting no change gives 1.03", "least_change_taken_as_resolved": "0.65 eV"}}, "failed": {"barrier for electrons": "an error in a change of 1.63 eV, against a bar of 0.50 and 1.60 for predicting no change"}}, "known_limit": "Against 12 measured cases on GaN and SiC, ten of this method's conduction edges were within about 0.8 eV, as often high as low. MgO's was about 3 eV too low, and that of an oxide of Al and Ti 1.5 eV too high. So a change in the barrier for electrons between insulators was no better than predicting none.", "caveats": ["By our own rule, a cell is partly crystallised if its cations' strongest Bragg peak is over half a perfect crystal's. Glassy ones have 0.15 to 0.4 of it, and some lie between.", "The hybrid's gaps of these glasses can miss those of real films by about 2 eV either way. Silica's is 9.9 eV against a measured 8.9 (Afanas'ev and Stesmans, 2000), and MgO's barriers on GaN are 2.3 eV for holes and 0.1 for electrons, against a measured 1.2 and 2.8 (Supardan and colleagues, 2019)."], "against_photoemission": "This very pair wasn't compared. In the check's HfO₂ on 4H-SiC, the insulator's conduction edge over the channel's valence edge is 0.23 eV above one group's measured value, and the barrier for holes is 0.57 eV above one group's measured value. This design may miss by another amount.", "quench_ps": 13.8, "partly_crystallised": false, "strongest_bragg_peak_of_the_cations": 0.287, "barriers_ev": {"electrons": 0.857, "holes": 2.065}, "r2scan_gap_at_one_k_point_ev": 2.858, "largest_force_left_ev_angstrom": 0.12, "structure_from_learned_potential": {"lattice_angstrom": [[9.228, 5.328, 0.0], [-9.228, 5.328, 0.0], [0.0, 0.0, 46.154]], "sites_fractional": [["Si", 0.9976, 0.5044, 0.5942], ["Si", 0.1651, 0.8321, 0.5948], ["Si", 0.997, 0.9998, 0.5942], ["Si", 0.1673, 0.3362, 0.593], ["Si", 0.3307, 0.6674, 0.5941], ["Si", 0.3285, 0.1627, 0.5945], ["Si", 0.4984, 0.5047, 0.5951], ["Si", 0.6639, 0.8337, 0.5928], ["Si", 0.5012, 0.0019, 0.5923], ["Si", 0.6659, 0.3347, 0.5945], ["Si", 0.8311, 0.6679, 0.5948], ["Si", 0.8311, 0.1642, 0.593], ["C", 0.1657, 0.6681, 0.5803], ["C", 0.3316, 0.9992, 0.5806], ["C", 0.165, 0.1671, 0.5804], ["C", 0.3331, 0.5021, 0.5801], ["C", 0.4976, 0.8334, 0.5799], ["C", 0.4963, 0.3338, 0.5822], ["C", 0.6651, 0.6669, 0.5804], ["C", 0.8319, 0.9982, 0.5795], ["C", 0.6663, 0.169, 0.5798], ["C", 0.8305, 0.5014, 0.5805], ["C", 0.9994, 0.8334, 0.5813], ["C", 0.9989, 0.3354, 0.5813], ["Si", 0.1665, 0.6671, 0.5394], ["Si", 0.3327, 0.9997, 0.5393], ["Si", 0.1665, 0.1667, 0.5393], ["Si", 0.3336, 0.5005, 0.5393], ["Si", 0.4994, 0.8331, 0.539], ["Si", 0.4992, 0.3336, 0.54], ["Si", 0.6664, 0.6664, 0.5394], ["Si", 0.8332, 0.9994, 0.539], ["Si", 0.6667, 0.1673, 0.539], ["Si", 0.8327, 0.5004, 0.5395], ["Si", 0.9998, 0.8331, 0.5398], ["Si", 0.9999, 0.3339, 0.5396], ["C", 0.1667, 0.5, 0.5257], ["C", 0.3333, 0.8333, 0.5257], ["C", 0.1667, 1.0, 0.5257], ["C", 0.3333, 0.3333, 0.5257], ["C", 0.5, 0.6667, 0.5257], ["C", 0.5, 0.1667, 0.5257], ["C", 0.6667, 0.5, 0.5257], ["C", 0.8333, 0.8333, 0.5257], ["C", 0.6667, 1.0, 0.5257], ["C", 0.8333, 0.3333, 0.5257], ["C", 0.0, 0.6667, 0.5257], ["C", 0.0, 0.1667, 0.5257], ["Si", 0.1667, 0.5, 0.4847], ["Si", 0.3333, 0.8333, 0.4847], ["Si", 0.1667, 1.0, 0.4847], ["Si", 0.3333, 0.3333, 0.4847], ["Si", 0.5, 0.6667, 0.4847], ["Si", 0.5, 0.1667, 0.4847], ["Si", 0.6667, 0.5, 0.4847], ["Si", 0.8333, 0.8333, 0.4847], ["Si", 0.6667, 1.0, 0.4847], ["Si", 0.8333, 0.3333, 0.4847], ["Si", 0.0, 0.6667, 0.4847], ["Si", 0.0, 0.1667, 0.4847], ["C", 0.1667, 0.6667, 0.471], ["C", 0.3333, 0.0, 0.471], ["C", 0.1667, 0.1667, 0.471], ["C", 0.3333, 0.5, 0.471], ["C", 0.5, 0.8333, 0.471], ["C", 0.5, 0.3333, 0.471], ["C", 0.6667, 0.6667, 0.471], ["C", 0.8333, 0.0, 0.471], ["C", 0.6667, 0.1667, 0.471], ["C", 0.8333, 0.5, 0.471], ["C", 0.0, 0.8333, 0.471], ["C", 0.0, 0.3333, 0.471], ["Si", 0.1667, 0.6667, 0.4301], ["Si", 0.3333, 0.0, 0.4301], ["Si", 0.1667, 0.1667, 0.4301], ["Si", 0.3333, 0.5, 0.4301], ["Si", 0.5, 0.8333, 0.4301], ["Si", 0.5, 0.3333, 0.4301], ["Si", 0.6667, 0.6667, 0.4301], ["Si", 0.8333, 0.0, 0.4301], ["Si", 0.6667, 0.1667, 0.4301], ["Si", 0.8333, 0.5, 0.4301], ["Si", 0.0, 0.8333, 0.4301], ["Si", 0.0, 0.3333, 0.4301], ["C", 1.0, 0.5, 0.4166], ["C", 0.1667, 0.8333, 0.4166], ["C", 0.0, 0.0, 0.4166], ["C", 0.1667, 0.3333, 0.4166], ["C", 0.3333, 0.6667, 0.4166], ["C", 0.3333, 0.1667, 0.4166], ["C", 0.5, 0.5, 0.4166], ["C", 0.6667, 0.8333, 0.4166], ["C", 0.5, 1.0, 0.4166], ["C", 0.6667, 0.3333, 0.4166], ["C", 0.8333, 0.6667, 0.4166], ["C", 0.8333, 0.1667, 0.4166], ["Si", 1.0, 0.5, 0.3755], ["Si", 0.1667, 0.8333, 0.3755], ["Si", 0.0, 0.0, 0.3755], ["Si", 0.1667, 0.3333, 0.3755], ["Si", 0.3333, 0.6667, 0.3755], ["Si", 0.3333, 0.1667, 0.3755], ["Si", 0.5, 0.5, 0.3755], ["Si", 0.6667, 0.8333, 0.3755], ["Si", 0.5, 1.0, 0.3755], ["Si", 0.6667, 0.3333, 0.3755], ["Si", 0.8333, 0.6667, 0.3755], ["Si", 0.8333, 0.1667, 0.3755], ["C", 0.1667, 0.6667, 0.3619], ["C", 0.3333, 0.0, 0.3619], ["C", 0.1667, 0.1667, 0.3619], ["C", 0.3333, 0.5, 0.3619], ["C", 0.5, 0.8333, 0.3619], ["C", 0.5, 0.3333, 0.3619], ["C", 0.6667, 0.6667, 0.3619], ["C", 0.8333, 0.0, 0.3619], ["C", 0.6667, 0.1667, 0.3619], ["C", 0.8333, 0.5, 0.3619], ["C", 0.0, 0.8333, 0.3619], ["C", 0.0, 0.3333, 0.3619], ["H", 0.1667, 0.6667, 0.3387], ["H", 0.3333, 0.0, 0.3387], ["H", 0.1667, 0.1667, 0.3387], ["H", 0.3333, 0.5, 0.3387], ["H", 0.5, 0.8333, 0.3387], ["H", 0.5, 0.3333, 0.3387], ["H", 0.6667, 0.6667, 0.3387], ["H", 0.8333, 0.0, 0.3387], ["H", 0.6667, 0.1667, 0.3387], ["H", 0.8333, 0.5, 0.3387], ["H", 0.0, 0.8333, 0.3387], ["H", 0.0, 0.3333, 0.3387], ["Si", 0.0023, 0.5044, 0.9983], ["Si", 0.1663, 0.8324, 0.0011], ["Si", 0.001, 0.0044, 0.0009], ["Si", 0.1665, 0.3352, 0.0004], ["Si", 0.3411, 0.6717, 0.9982], ["Si", 0.3313, 0.1658, 0.0011], ["Si", 0.4964, 0.4983, 0.9998], ["Si", 0.6716, 0.8404, 0.0004], ["Si", 0.4983, 0.001, 0.9995], ["Si", 0.6665, 0.3355, 0.9983], ["Si", 0.8359, 0.6705, 0.999], ["Si", 0.8318, 0.1689, 0.9994], ["C", 0.1706, 0.6672, 0.0129], ["C", 0.3327, 0.0, 0.0139], ["C", 0.1674, 0.1691, 0.0144], ["C", 0.3341, 0.503, 0.0134], ["C", 0.5031, 0.8376, 0.0134], ["C", 0.5001, 0.3338, 0.0132], ["C", 0.6666, 0.6676, 0.0123], ["C", 0.8352, 0.0048, 0.0143], ["C", 0.6647, 0.1688, 0.0131], ["C", 0.8336, 0.5022, 0.0123], ["C", 0.9999, 0.8348, 0.0137], ["C", 0.9993, 0.3361, 0.0126], ["Si", 0.1675, 0.6662, 0.0541], ["Si", 0.3334, 1.0, 0.0547], ["Si", 0.1667, 0.1671, 0.0549], ["Si", 0.3335, 0.5009, 0.0543], ["Si", 0.5004, 0.8341, 0.0543], ["Si", 0.5003, 0.3335, 0.0544], ["Si", 0.6666, 0.6666, 0.0541], ["Si", 0.8335, 0.0011, 0.0548], ["Si", 0.6662, 0.1671, 0.0541], ["Si", 0.8333, 0.5002, 0.0539], ["Si", 0.9996, 0.8332, 0.0546], ["Si", 0.9997, 0.334, 0.054], ["C", 0.1667, 0.5, 0.0681], ["C", 0.3333, 0.8333, 0.0681], ["C", 0.1667, 1.0, 0.0681], ["C", 0.3333, 0.3333, 0.0681], ["C", 0.5, 0.6667, 0.0681], ["C", 0.5, 0.1667, 0.0681], ["C", 0.6667, 0.5, 0.0681], ["C", 0.8333, 0.8333, 0.0681], ["C", 0.6667, 1.0, 0.0681], ["C", 0.8333, 0.3333, 0.0681], ["C", 0.0, 0.6667, 0.0681], ["C", 0.0, 0.1667, 0.0681], ["Si", 0.1667, 0.5, 0.1091], ["Si", 0.3333, 0.8333, 0.1091], ["Si", 0.1667, 1.0, 0.1091], ["Si", 0.3333, 0.3333, 0.1091], ["Si", 0.5, 0.6667, 0.1091], ["Si", 0.5, 0.1667, 0.1091], ["Si", 0.6667, 0.5, 0.1091], ["Si", 0.8333, 0.8333, 0.1091], ["Si", 0.6667, 1.0, 0.1091], ["Si", 0.8333, 0.3333, 0.1091], ["Si", 0.0, 0.6667, 0.1091], ["Si", 0.0, 0.1667, 0.1091], ["C", 0.1667, 0.6667, 0.1228], ["C", 0.3333, 0.0, 0.1228], ["C", 0.1667, 0.1667, 0.1228], ["C", 0.3333, 0.5, 0.1228], ["C", 0.5, 0.8333, 0.1228], ["C", 0.5, 0.3333, 0.1228], ["C", 0.6667, 0.6667, 0.1228], ["C", 0.8333, 0.0, 0.1228], ["C", 0.6667, 0.1667, 0.1228], ["C", 0.8333, 0.5, 0.1228], ["C", 0.0, 0.8333, 0.1228], ["C", 0.0, 0.3333, 0.1228], ["Si", 0.1667, 0.6667, 0.1637], ["Si", 0.3333, 0.0, 0.1637], ["Si", 0.1667, 0.1667, 0.1637], ["Si", 0.3333, 0.5, 0.1637], ["Si", 0.5, 0.8333, 0.1637], ["Si", 0.5, 0.3333, 0.1637], ["Si", 0.6667, 0.6667, 0.1637], ["Si", 0.8333, 0.0, 0.1637], ["Si", 0.6667, 0.1667, 0.1637], ["Si", 0.8333, 0.5, 0.1637], ["Si", 0.0, 0.8333, 0.1637], ["Si", 0.0, 0.3333, 0.1637], ["C", 1.0, 0.5, 0.1772], ["C", 0.1667, 0.8333, 0.1772], ["C", 0.0, 0.0, 0.1772], ["C", 0.1667, 0.3333, 0.1772], ["C", 0.3333, 0.6667, 0.1772], ["C", 0.3333, 0.1667, 0.1772], ["C", 0.5, 0.5, 0.1772], ["C", 0.6667, 0.8333, 0.1772], ["C", 0.5, 1.0, 0.1772], ["C", 0.6667, 0.3333, 0.1772], ["C", 0.8333, 0.6667, 0.1772], ["C", 0.8333, 0.1667, 0.1772], ["Si", 1.0, 0.5, 0.2182], ["Si", 0.1667, 0.8333, 0.2182], ["Si", 0.0, 0.0, 0.2182], ["Si", 0.1667, 0.3333, 0.2182], ["Si", 0.3333, 0.6667, 0.2182], ["Si", 0.3333, 0.1667, 0.2182], ["Si", 0.5, 0.5, 0.2182], ["Si", 0.6667, 0.8333, 0.2182], ["Si", 0.5, 1.0, 0.2182], ["Si", 0.6667, 0.3333, 0.2182], ["Si", 0.8333, 0.6667, 0.2182], ["Si", 0.8333, 0.1667, 0.2182], ["C", 0.1667, 0.6667, 0.2319], ["C", 0.3333, 0.0, 0.2319], ["C", 0.1667, 0.1667, 0.2319], ["C", 0.3333, 0.5, 0.2319], ["C", 0.5, 0.8333, 0.2319], ["C", 0.5, 0.3333, 0.2319], ["C", 0.6667, 0.6667, 0.2319], ["C", 0.8333, 0.0, 0.2319], ["C", 0.6667, 0.1667, 0.2319], ["C", 0.8333, 0.5, 0.2319], ["C", 0.0, 0.8333, 0.2319], ["C", 0.0, 0.3333, 0.2319], ["H", 0.1667, 0.6667, 0.2551], ["H", 0.3333, 0.0, 0.2551], ["H", 0.1667, 0.1667, 0.2551], ["H", 0.3333, 0.5, 0.2551], ["H", 0.5, 0.8333, 0.2551], ["H", 0.5, 0.3333, 0.2551], ["H", 0.6667, 0.6667, 0.2551], ["H", 0.8333, 0.0, 0.2551], ["H", 0.6667, 0.1667, 0.2551], ["H", 0.8333, 0.5, 0.2551], ["H", 0.0, 0.8333, 0.2551], ["H", 0.0, 0.3333, 0.2551], ["Hf", 0.6367, 0.4953, 0.8208], ["O", 0.0013, 0.1992, 0.8551], ["O", 0.4123, 0.0553, 0.7982], ["O", 0.8885, 0.4821, 0.6893], ["O", 0.4876, 0.4119, 0.9081], ["O", 0.6623, 0.5163, 0.6813], ["Hf", 0.6826, 0.0045, 0.657], ["Hf", 0.2436, 0.677, 0.88], ["Hf", 0.947, 0.9478, 0.7018], ["O", 0.0643, 0.5335, 0.7984], ["O", 0.1238, 0.4911, 0.6756], ["O", 0.6728, 0.7195, 0.9208], ["O", 0.3254, 0.6585, 0.6295], ["O", 0.2361, 0.1499, 0.7527], ["O", 0.5003, 0.5286, 0.6312], ["O", 0.9962, 0.0076, 0.9659], ["Hf", 0.48, 0.6262, 0.7293], ["O", 0.4635, 0.1847, 0.6785], ["O", 0.7643, 0.8864, 0.6787], ["O", 0.4849, 0.4797, 0.9638], ["O", 0.172, 0.8314, 0.6311], ["O", 0.9964, 0.5268, 0.6289], ["O", 0.1836, 0.3412, 0.6292], ["O", 0.663, 0.3351, 0.9621], ["O", 0.0436, 0.5553, 0.8937], ["O", 0.1129, 0.8676, 0.7976], ["O", 0.4472, 0.0848, 0.852], ["O", 0.1252, 0.9848, 0.8581], ["Hf", 0.8766, 0.888, 0.9335], ["O", 0.1191, 0.2944, 0.7964], ["O", 0.2308, 0.5069, 0.8533], ["Hf", 0.3146, 0.5172, 0.6597], ["O", 0.6635, 0.3596, 0.7266], ["Sc", 0.6593, 0.5313, 0.9357], ["O", 0.1723, 0.0517, 0.6897], ["Hf", 0.7917, 0.579, 0.7206], ["Hf", 0.2861, 0.9873, 0.9349], ["O", 0.4923, 0.6417, 0.6837], ["Hf", 0.2746, 0.989, 0.7661], ["O", 0.7803, 0.2666, 0.9], ["Hf", 0.0209, 0.66, 0.9317], ["O", 0.0167, 0.3993, 0.738], ["O", 0.768, 0.6561, 0.7954], ["Hf", 0.6714, 0.3352, 0.6719], ["O", 0.8183, 0.1419, 0.6275], ["Hf", 0.0621, 0.3786, 0.8274], ["O", 0.9113, 0.5702, 0.7554], ["O", 0.489, 0.0015, 0.9633], ["O", 0.8142, 0.1675, 0.9644], ["Hf", 0.1667, 0.5781, 0.7568], ["O", 0.6886, 0.6788, 0.7318], ["O", 0.8562, 0.3145, 0.8439], ["Hf", 0.3938, 0.483, 0.8747], ["Hf", 0.8037, 0.1167, 0.877], ["Hf", 0.9518, 0.3166, 0.698], ["O", 0.3084, 0.1371, 0.6306], ["Hf", 0.3586, 0.2198, 0.7124], ["O", 0.412, 0.6641, 0.8976], ["Hf", 0.5304, 0.7886, 0.9325], ["O", 0.7598, 0.2067, 0.676], ["O", 0.2265, 0.7902, 0.7528], ["O", 0.3736, 0.6876, 0.9632], ["O", 0.8838, 0.5913, 0.8392], ["O", 0.3056, 0.3359, 0.6796], ["Hf", 0.1223, 0.1434, 0.8793], ["Hf", 0.6669, 0.1655, 0.9371], ["Hf", 0.3056, 0.3159, 0.9379], ["O", 0.6338, 0.3539, 0.8554], ["O", 0.5621, 0.5782, 0.8499], ["Hf", 0.6756, 0.6807, 0.6576], ["O", 0.0055, 0.5238, 0.9631], ["O", 0.2254, 0.8101, 0.6838], ["O", 0.3219, 0.1577, 0.9652], ["O", 0.4094, 0.4074, 0.7339], ["O", 0.3917, 0.0525, 0.7294], ["Hf", 0.2552, 0.955, 0.8339], ["O", 0.2482, 0.1294, 0.9126], ["O", 0.819, 0.5479, 0.9109], ["O", 0.9978, 0.158, 0.6846], ["O", 0.9179, 0.0311, 0.9009], ["O", 0.2968, 0.6381, 0.7199], ["O", 0.6667, 0.3364, 0.6298], ["O", 0.0038, 0.0122, 0.6295], ["O", 0.7855, 0.1717, 0.7293], ["Sc", 0.4585, 0.2266, 0.8813], ["O", 0.1654, 0.8299, 0.9657], ["Hf", 0.8394, 0.458, 0.8728], ["O", 0.3221, 0.2784, 0.8596], ["Hf", 0.6269, 0.1689, 0.8224], ["O", 0.1754, 0.333, 0.9655], ["O", 0.5001, 0.9456, 0.68], ["Hf", 0.1546, 0.1686, 0.6548], ["O", 0.9027, 0.9799, 0.7407], ["O", 0.648, 0.9856, 0.9138], ["O", 0.3367, 0.5525, 0.7684], ["O", 0.0348, 0.8527, 0.9212], ["O", 0.6685, 0.0336, 0.8459], ["Hf", 0.3505, 0.982, 0.6577], ["Hf", 0.9509, 0.656, 0.7978], ["O", 0.6869, 0.8544, 0.9651], ["Sc", 0.3792, 0.855, 0.7168], ["O", 0.7054, 0.359, 0.7977], ["Hf", 0.299, 0.3455, 0.7747], ["O", 0.2099, 0.3458, 0.9039], ["O", 0.9342, 0.7524, 0.6927], ["O", 0.8232, 0.6746, 0.6305], ["O", 0.552, 0.8492, 0.7397], ["O", 0.2517, 0.8002, 0.9146], ["O", 0.4494, 0.3782, 0.8006], ["O", 0.8412, 0.6776, 0.9626], ["O", 0.4804, 0.1218, 0.9157], ["Hf", 0.0507, 0.6445, 0.6646], ["O", 0.6561, 0.8327, 0.6287], ["Hf", 0.74, 0.0098, 0.7534], ["Sc", 0.777, 0.3273, 0.7584], ["O", 0.506, 0.002, 0.6284], ["O", 0.2394, 0.7754, 0.8454], ["O", 0.7156, 0.1238, 0.7855]]}, "structure_after_r2scan": {"lattice_angstrom": [[9.228, 5.328, 0.0], [-9.228, 5.328, 0.0], [0.0, 0.0, 46.154]], "sites_fractional": [["Si", 0.996, 0.4993, 0.5927], ["Si", 0.167, 0.8302, 0.5945], ["Si", 0.9971, 0.9981, 0.594], ["Si", 0.1685, 0.3338, 0.5927], ["Si", 0.3271, 0.6635, 0.595], ["Si", 0.3293, 0.1607, 0.5944], ["Si", 0.501, 0.5038, 0.5949], ["Si", 0.6648, 0.8315, 0.5939], ["Si", 0.5013, 0.0007, 0.5927], ["Si", 0.6664, 0.3331, 0.5943], ["Si", 0.8314, 0.6668, 0.5944], ["Si", 0.8314, 0.1629, 0.5929], ["C", 0.165, 0.6652, 0.5799], ["C", 0.3327, 0.9979, 0.5804], ["C", 0.1655, 0.1649, 0.5802], ["C", 0.334, 0.5014, 0.5805], ["C", 0.497, 0.8306, 0.5811], ["C", 0.4969, 0.3323, 0.5822], ["C", 0.6659, 0.6665, 0.5803], ["C", 0.8313, 0.9963, 0.5797], ["C", 0.6665, 0.1674, 0.5798], ["C", 0.83, 0.4999, 0.5801], ["C", 0.0006, 0.8324, 0.5813], ["C", 0.9997, 0.3322, 0.5806], ["Si", 0.1667, 0.6667, 0.5392], ["Si", 0.333, 0.9995, 0.5393], ["Si", 0.1665, 0.1662, 0.5393], ["Si", 0.3338, 0.5007, 0.5394], ["Si", 0.4991, 0.8323, 0.5396], ["Si", 0.4992, 0.3332, 0.54], ["Si", 0.6665, 0.6666, 0.5394], ["Si", 0.8329, 0.9988, 0.5391], ["Si", 0.6666, 0.167, 0.5391], ["Si", 0.8324, 0.5001, 0.5393], ["Si", 0.0001, 0.8329, 0.5397], ["Si", 0.9999, 0.333, 0.5393], ["C", 0.1667, 0.5, 0.5257], ["C", 0.3333, 0.8333, 0.5257], ["C", 0.1667, 1.0, 0.5257], ["C", 0.3333, 0.3333, 0.5257], ["C", 0.5, 0.6667, 0.5257], ["C", 0.5, 0.1667, 0.5257], ["C", 0.6667, 0.5, 0.5257], ["C", 0.8333, 0.8333, 0.5257], ["C", 0.6667, 1.0, 0.5257], ["C", 0.8333, 0.3333, 0.5257], ["C", 0.0, 0.6667, 0.5257], ["C", 0.0, 0.1667, 0.5257], ["Si", 0.1667, 0.5, 0.4847], ["Si", 0.3333, 0.8333, 0.4847], ["Si", 0.1667, 1.0, 0.4847], ["Si", 0.3333, 0.3333, 0.4847], ["Si", 0.5, 0.6667, 0.4847], ["Si", 0.5, 0.1667, 0.4847], ["Si", 0.6667, 0.5, 0.4847], ["Si", 0.8333, 0.8333, 0.4847], ["Si", 0.6667, 1.0, 0.4847], ["Si", 0.8333, 0.3333, 0.4847], ["Si", 0.0, 0.6667, 0.4847], ["Si", 0.0, 0.1667, 0.4847], ["C", 0.1667, 0.6667, 0.471], ["C", 0.3333, 0.0, 0.471], ["C", 0.1667, 0.1667, 0.471], ["C", 0.3333, 0.5, 0.471], ["C", 0.5, 0.8333, 0.471], ["C", 0.5, 0.3333, 0.471], ["C", 0.6667, 0.6667, 0.471], ["C", 0.8333, 0.0, 0.471], ["C", 0.6667, 0.1667, 0.471], ["C", 0.8333, 0.5, 0.471], ["C", 0.0, 0.8333, 0.471], ["C", 0.0, 0.3333, 0.471], ["Si", 0.1667, 0.6667, 0.4301], ["Si", 0.3333, 0.0, 0.4301], ["Si", 0.1667, 0.1667, 0.4301], ["Si", 0.3333, 0.5, 0.4301], ["Si", 0.5, 0.8333, 0.4301], ["Si", 0.5, 0.3333, 0.4301], ["Si", 0.6667, 0.6667, 0.4301], ["Si", 0.8333, 0.0, 0.4301], ["Si", 0.6667, 0.1667, 0.4301], ["Si", 0.8333, 0.5, 0.4301], ["Si", 0.0, 0.8333, 0.4301], ["Si", 0.0, 0.3333, 0.4301], ["C", 1.0, 0.5, 0.4166], ["C", 0.1667, 0.8333, 0.4166], ["C", 0.0, 0.0, 0.4166], ["C", 0.1667, 0.3333, 0.4166], ["C", 0.3333, 0.6667, 0.4166], ["C", 0.3333, 0.1667, 0.4166], ["C", 0.5, 0.5, 0.4166], ["C", 0.6667, 0.8333, 0.4166], ["C", 0.5, 1.0, 0.4166], ["C", 0.6667, 0.3333, 0.4166], ["C", 0.8333, 0.6667, 0.4166], ["C", 0.8333, 0.1667, 0.4166], ["Si", 1.0, 0.5, 0.3755], ["Si", 0.1667, 0.8333, 0.3755], ["Si", 0.0, 0.0, 0.3755], ["Si", 0.1667, 0.3333, 0.3755], ["Si", 0.3333, 0.6667, 0.3755], ["Si", 0.3333, 0.1667, 0.3755], ["Si", 0.5, 0.5, 0.3755], ["Si", 0.6667, 0.8333, 0.3755], ["Si", 0.5, 1.0, 0.3755], ["Si", 0.6667, 0.3333, 0.3755], ["Si", 0.8333, 0.6667, 0.3755], ["Si", 0.8333, 0.1667, 0.3755], ["C", 0.1667, 0.6667, 0.3619], ["C", 0.3333, 0.0, 0.3619], ["C", 0.1667, 0.1667, 0.3619], ["C", 0.3333, 0.5, 0.3619], ["C", 0.5, 0.8333, 0.3619], ["C", 0.5, 0.3333, 0.3619], ["C", 0.6667, 0.6667, 0.3619], ["C", 0.8333, 0.0, 0.3619], ["C", 0.6667, 0.1667, 0.3619], ["C", 0.8333, 0.5, 0.3619], ["C", 0.0, 0.8333, 0.3619], ["C", 0.0, 0.3333, 0.3619], ["H", 0.1667, 0.6667, 0.3387], ["H", 0.3333, 0.0, 0.3387], ["H", 0.1667, 0.1667, 0.3387], ["H", 0.3333, 0.5, 0.3387], ["H", 0.5, 0.8333, 0.3387], ["H", 0.5, 0.3333, 0.3387], ["H", 0.6667, 0.6667, 0.3387], ["H", 0.8333, 0.0, 0.3387], ["H", 0.6667, 0.1667, 0.3387], ["H", 0.8333, 0.5, 0.3387], ["H", 0.0, 0.8333, 0.3387], ["H", 0.0, 0.3333, 0.3387], ["Si", 0.0027, 0.503, 0.9985], ["Si", 0.1665, 0.8309, 0.001], ["Si", 0.0015, 0.0028, 0.0009], ["Si", 0.1671, 0.3337, 0.0003], ["Si", 0.3413, 0.6701, 0.9983], ["Si", 0.3319, 0.1646, 0.0013], ["Si", 0.4965, 0.4968, 0.9999], ["Si", 0.6718, 0.8383, 0.0006], ["Si", 0.499, 0.9997, 0.9998], ["Si", 0.6671, 0.334, 0.9985], ["Si", 0.836, 0.669, 0.9993], ["Si", 0.8329, 0.1671, 0.9997], ["C", 0.1709, 0.6663, 0.0129], ["C", 0.333, 0.9987, 0.0138], ["C", 0.1676, 0.1677, 0.0143], ["C", 0.3341, 0.5015, 0.0133], ["C", 0.5035, 0.8363, 0.0134], ["C", 0.5006, 0.3327, 0.0132], ["C", 0.6665, 0.666, 0.0124], ["C", 0.8358, 0.0031, 0.0143], ["C", 0.6655, 0.1675, 0.013], ["C", 0.834, 0.5009, 0.0124], ["C", 0.0005, 0.8337, 0.0136], ["C", 0.0001, 0.3349, 0.0125], ["Si", 0.1677, 0.666, 0.0541], ["Si", 0.3334, 0.9996, 0.0547], ["Si", 0.1666, 0.1668, 0.0548], ["Si", 0.3334, 0.5006, 0.0543], ["Si", 0.5005, 0.8339, 0.0543], ["Si", 0.5003, 0.3332, 0.0544], ["Si", 0.6665, 0.6662, 0.0541], ["Si", 0.8336, 0.0008, 0.0547], ["Si", 0.6662, 0.1668, 0.0542], ["Si", 0.8333, 0.4999, 0.0539], ["Si", 0.9997, 0.833, 0.0545], ["Si", 0.9999, 0.3338, 0.054], ["C", 0.1667, 0.5, 0.0681], ["C", 0.3333, 0.8333, 0.0681], ["C", 0.1667, 1.0, 0.0681], ["C", 0.3333, 0.3333, 0.0681], ["C", 0.5, 0.6667, 0.0681], ["C", 0.5, 0.1667, 0.0681], ["C", 0.6667, 0.5, 0.0681], ["C", 0.8333, 0.8333, 0.0681], ["C", 0.6667, 1.0, 0.0681], ["C", 0.8333, 0.3333, 0.0681], ["C", 0.0, 0.6667, 0.0681], ["C", 0.0, 0.1667, 0.0681], ["Si", 0.1667, 0.5, 0.1091], ["Si", 0.3333, 0.8333, 0.1091], ["Si", 0.1667, 1.0, 0.1091], ["Si", 0.3333, 0.3333, 0.1091], ["Si", 0.5, 0.6667, 0.1091], ["Si", 0.5, 0.1667, 0.1091], ["Si", 0.6667, 0.5, 0.1091], ["Si", 0.8333, 0.8333, 0.1091], ["Si", 0.6667, 1.0, 0.1091], ["Si", 0.8333, 0.3333, 0.1091], ["Si", 0.0, 0.6667, 0.1091], ["Si", 0.0, 0.1667, 0.1091], ["C", 0.1667, 0.6667, 0.1228], ["C", 0.3333, 0.0, 0.1228], ["C", 0.1667, 0.1667, 0.1228], ["C", 0.3333, 0.5, 0.1228], ["C", 0.5, 0.8333, 0.1228], ["C", 0.5, 0.3333, 0.1228], ["C", 0.6667, 0.6667, 0.1228], ["C", 0.8333, 0.0, 0.1228], ["C", 0.6667, 0.1667, 0.1228], ["C", 0.8333, 0.5, 0.1228], ["C", 0.0, 0.8333, 0.1228], ["C", 0.0, 0.3333, 0.1228], ["Si", 0.1667, 0.6667, 0.1637], ["Si", 0.3333, 0.0, 0.1637], ["Si", 0.1667, 0.1667, 0.1637], ["Si", 0.3333, 0.5, 0.1637], ["Si", 0.5, 0.8333, 0.1637], ["Si", 0.5, 0.3333, 0.1637], ["Si", 0.6667, 0.6667, 0.1637], ["Si", 0.8333, 0.0, 0.1637], ["Si", 0.6667, 0.1667, 0.1637], ["Si", 0.8333, 0.5, 0.1637], ["Si", 0.0, 0.8333, 0.1637], ["Si", 0.0, 0.3333, 0.1637], ["C", 1.0, 0.5, 0.1772], ["C", 0.1667, 0.8333, 0.1772], ["C", 0.0, 0.0, 0.1772], ["C", 0.1667, 0.3333, 0.1772], ["C", 0.3333, 0.6667, 0.1772], ["C", 0.3333, 0.1667, 0.1772], ["C", 0.5, 0.5, 0.1772], ["C", 0.6667, 0.8333, 0.1772], ["C", 0.5, 1.0, 0.1772], ["C", 0.6667, 0.3333, 0.1772], ["C", 0.8333, 0.6667, 0.1772], ["C", 0.8333, 0.1667, 0.1772], ["Si", 1.0, 0.5, 0.2182], ["Si", 0.1667, 0.8333, 0.2182], ["Si", 0.0, 0.0, 0.2182], ["Si", 0.1667, 0.3333, 0.2182], ["Si", 0.3333, 0.6667, 0.2182], ["Si", 0.3333, 0.1667, 0.2182], ["Si", 0.5, 0.5, 0.2182], ["Si", 0.6667, 0.8333, 0.2182], ["Si", 0.5, 1.0, 0.2182], ["Si", 0.6667, 0.3333, 0.2182], ["Si", 0.8333, 0.6667, 0.2182], ["Si", 0.8333, 0.1667, 0.2182], ["C", 0.1667, 0.6667, 0.2319], ["C", 0.3333, 0.0, 0.2319], ["C", 0.1667, 0.1667, 0.2319], ["C", 0.3333, 0.5, 0.2319], ["C", 0.5, 0.8333, 0.2319], ["C", 0.5, 0.3333, 0.2319], ["C", 0.6667, 0.6667, 0.2319], ["C", 0.8333, 0.0, 0.2319], ["C", 0.6667, 0.1667, 0.2319], ["C", 0.8333, 0.5, 0.2319], ["C", 0.0, 0.8333, 0.2319], ["C", 0.0, 0.3333, 0.2319], ["H", 0.1667, 0.6667, 0.2551], ["H", 0.3333, 0.0, 0.2551], ["H", 0.1667, 0.1667, 0.2551], ["H", 0.3333, 0.5, 0.2551], ["H", 0.5, 0.8333, 0.2551], ["H", 0.5, 0.3333, 0.2551], ["H", 0.6667, 0.6667, 0.2551], ["H", 0.8333, 0.0, 0.2551], ["H", 0.6667, 0.1667, 0.2551], ["H", 0.8333, 0.5, 0.2551], ["H", 0.0, 0.8333, 0.2551], ["H", 0.0, 0.3333, 0.2551], ["Hf", 0.6467, 0.4945, 0.8212], ["O", 0.0061, 0.191, 0.8549], ["O", 0.4251, 0.0562, 0.7981], ["O", 0.9196, 0.4978, 0.6865], ["O", 0.4905, 0.4075, 0.908], ["O", 0.6721, 0.5161, 0.6822], ["Hf", 0.6822, 0.0069, 0.6566], ["Hf", 0.2485, 0.6732, 0.8805], ["Hf", 0.9535, 0.9638, 0.7035], ["O", 0.0684, 0.525, 0.7986], ["O", 0.1455, 0.4732, 0.6754], ["O", 0.6739, 0.7136, 0.9211], ["O", 0.3081, 0.6478, 0.6312], ["O", 0.2397, 0.1438, 0.7529], ["O", 0.5059, 0.5283, 0.6308], ["O", 0.9984, 0.0039, 0.9657], ["Hf", 0.4857, 0.6208, 0.7301], ["O", 0.4757, 0.1891, 0.6788], ["O", 0.7706, 0.9073, 0.6807], ["O", 0.4858, 0.4777, 0.9638], ["O", 0.1827, 0.8262, 0.6305], ["O", 0.9915, 0.5078, 0.6275], ["O", 0.1897, 0.3366, 0.6286], ["O", 0.6646, 0.3325, 0.9621], ["O", 0.049, 0.5525, 0.8941], ["O", 0.1249, 0.8672, 0.7979], ["O", 0.4576, 0.0835, 0.852], ["O", 0.1381, 0.9811, 0.8583], ["Hf", 0.8774, 0.8819, 0.9339], ["O", 0.1306, 0.2905, 0.7971], ["O", 0.2338, 0.5016, 0.8535], ["Hf", 0.3449, 0.5113, 0.6587], ["O", 0.7013, 0.3657, 0.7255], ["Sc", 0.6616, 0.5262, 0.9363], ["O", 0.176, 0.0475, 0.6891], ["Hf", 0.8073, 0.5844, 0.7211], ["Hf", 0.2952, 0.9862, 0.9357], ["O", 0.51, 0.6431, 0.6846], ["Hf", 0.285, 0.9885, 0.7667], ["O", 0.7867, 0.262, 0.9002], ["Hf", 0.0254, 0.6577, 0.9321], ["O", 0.0202, 0.4012, 0.7386], ["O", 0.7807, 0.6575, 0.7967], ["Hf", 0.6841, 0.3414, 0.6715], ["O", 0.8201, 0.144, 0.6275], ["Hf", 0.0678, 0.3708, 0.8278], ["O", 0.9334, 0.5844, 0.7556], ["O", 0.4903, 0.001, 0.9633], ["O", 0.8168, 0.1641, 0.9646], ["Hf", 0.1758, 0.5787, 0.7573], ["O", 0.684, 0.6537, 0.7364], ["O", 0.8636, 0.311, 0.8446], ["Hf", 0.3975, 0.4777, 0.8748], ["Hf", 0.8093, 0.1109, 0.8775], ["Hf", 0.9573, 0.3189, 0.6985], ["O", 0.3085, 0.1328, 0.6305], ["Hf", 0.3584, 0.2118, 0.7116], ["O", 0.414, 0.657, 0.898], ["Hf", 0.5326, 0.7837, 0.9328], ["O", 0.7671, 0.2087, 0.6769], ["O", 0.2442, 0.7917, 0.754], ["O", 0.3743, 0.6855, 0.9633], ["O", 0.8923, 0.5881, 0.8402], ["O", 0.3172, 0.3292, 0.6784], ["Hf", 0.1262, 0.1352, 0.8797], ["Hf", 0.6724, 0.1641, 0.9375], ["Hf", 0.3073, 0.3114, 0.9384], ["O", 0.6406, 0.3514, 0.8555], ["O", 0.5645, 0.5724, 0.8495], ["Hf", 0.7115, 0.7004, 0.6614], ["O", 0.0064, 0.5208, 0.9632], ["O", 0.2279, 0.808, 0.6843], ["O", 0.3247, 0.156, 0.9653], ["O", 0.4088, 0.3987, 0.733], ["O", 0.3972, 0.0497, 0.7292], ["Hf", 0.2672, 0.9519, 0.834], ["O", 0.2517, 0.123, 0.9128], ["O", 0.8212, 0.5408, 0.9114], ["O", 0.0129, 0.1682, 0.6858], ["O", 0.9221, 0.0253, 0.9008], ["O", 0.3013, 0.6343, 0.72], ["O", 0.6682, 0.334, 0.6296], ["O", 0.0023, 0.0091, 0.6295], ["O", 0.8001, 0.1653, 0.7302], ["Sc", 0.4632, 0.2236, 0.8814], ["O", 0.1671, 0.8275, 0.9655], ["Hf", 0.8454, 0.4536, 0.8738], ["O", 0.3259, 0.2737, 0.8596], ["Hf", 0.6392, 0.1707, 0.823], ["O", 0.1765, 0.3298, 0.9653], ["O", 0.5014, 0.9462, 0.6802], ["Hf", 0.1547, 0.1657, 0.6538], ["O", 0.906, 0.9715, 0.7434], ["O", 0.652, 0.9814, 0.9142], ["O", 0.3438, 0.5478, 0.7684], ["O", 0.0314, 0.8441, 0.9207], ["O", 0.6769, 0.0315, 0.8459], ["Hf", 0.3509, 0.9826, 0.6586], ["Hf", 0.9613, 0.6554, 0.799], ["O", 0.6873, 0.8505, 0.9651], ["Sc", 0.3862, 0.8522, 0.7169], ["O", 0.7219, 0.3626, 0.7979], ["Hf", 0.3078, 0.3411, 0.7745], ["O", 0.2118, 0.3375, 0.9036], ["O", 0.8999, 0.7623, 0.6919], ["O", 0.8224, 0.6749, 0.6297], ["O", 0.5594, 0.8447, 0.7398], ["O", 0.2584, 0.8002, 0.9144], ["O", 0.462, 0.3752, 0.7995], ["O", 0.841, 0.6753, 0.9628], ["O", 0.4868, 0.1206, 0.9156], ["Hf", 0.0998, 0.6246, 0.6607], ["O", 0.6613, 0.8312, 0.6301], ["Hf", 0.7449, 0.0044, 0.755], ["Sc", 0.8005, 0.3296, 0.7592], ["O", 0.5059, 0.003, 0.6286], ["O", 0.249, 0.7712, 0.8454], ["O", 0.7292, 0.1257, 0.7864]]}, "definitions": "The barrier for holes is the channel's valence edge less the insulator's, and that for electrons is the insulator's conduction edge less the channel's. By our own rule, the glass's valence edge passes over one filled level for every 20 anions, which in oxides usually puts it 0.2 to 0.7 eV under the highest, and with nitrogen can put it further. Its conduction edge passes over up to as many empty levels that are spread over fewer than ten atoms.", "run_times": ["r²SCAN and HSE06 on the channel's crystal (8 atoms): 8 s on 16 vCPUs (Intel Xeon).", "melt, quench and vibrations of the glass with PET-MAD, 6 runs (106 atoms): 2,211 to 2,326 s each on 4 vCPUs (AMD EPYC).", "r²SCAN relaxation of the glass in the DFT code, 6 runs (106 atoms): 157 to 809 s each on 16 vCPUs (AMD EPYC, Intel Xeon).", "levels of the glass in the DFT code, once with HSE06 and twice with dielectric-dependent PBE0, 6 runs (106 atoms): 526 to 819 s each on 16 vCPUs (AMD EPYC, Intel Xeon).", "melt and quench of the insulator on the channel with PET-MAD, 10 runs (286 atoms): 603 to 2,320 s each on 16 vCPUs (AMD EPYC, Intel Xeon).", "r²SCAN relaxation of the stack in the DFT code, 10 runs (382 atoms): 383 to 850 s each on 16 vCPUs (AMD EPYC, Intel Xeon)."]}